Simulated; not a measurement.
{"formula": "Ag2CrBr6", "space_group": "P-1", "property": "orbital make-up of the electronic states", "method": {"name": "r²SCAN+U+rVV10 (U = 1 eV on Cr), with Löwdin's projections of the states", "program": "our DFT code", "known_error": "In our tests on eleven compounds of Cr to Ni, VASP's U, which acts on other orbitals than our DFT code's, gave the d states 1 to 9 points more of the valence edge, in one made the lowest empty state another band's, and moved the d states' centre up by up to 0.4 eV and the anion's p down by up to 0.6 in the five where those were compared, while another choice of orbitals often changes a share by 10 to 60% of itself."}, "notes": ["Our DFT code projects the states on free atoms' orbitals, made orthogonal by Löwdin's method, and our own script averages over energy, so counts and shares are approximate.", "A shell's centre is the mean energy of the middle 80% of its filled states, over all its element's atoms, and its marks are the means around their 10% and 90% points. Its count includes its share of the bonds, so a formally empty shell has one too.", "Energies are from the Fermi level, and states are counted down to −12 eV, or −17 for Cr 3d and Br 4p. A shell may have gaps between its marks, so its centre is a mean and needn't be a level. Weight in a distant band can pull a mark far out, and the centre too.", "The U lowers the filled states of the shell that it acts on and raises the empty ones, so these figures depend on its size.", "Densities of states are of both spins, and are converged to about 5%, except beside narrow peaks and in dips. Those at the Fermi level are averaged over about 0.1 eV, so beside a steep edge they take in its tail.", "The rest of the states lies in shells that aren't named, such as most elements' outer s, or in no orbital, as between the atoms. Most metals' empty p shells aren't projected on, so their neighbours' counts and shares take in part of that weight.", "These states are calculated without spin–orbit coupling, which would split Br 4p.", "The remaining notes are on the crystal's structure and ground state.", "r²SCAN+U+rVV10 can choose the wrong magnetic order, or give one to a crystal that really has none."], "caution": "The crystal's structure or ground state is in some doubt; see the notes after the results.", "values": {"filled_shells": {"Ag 4d": {"electrons_per_atom": 9.8, "centre_eV": -2.9, "lower_mark_eV": -4.2, "upper_mark_eV": -1.1}, "Cr 3d": {"electrons_per_atom": 4.5, "centre_eV": -2.87, "lower_mark_eV": -4.9, "upper_mark_eV": -1.5}, "Br 4p": {"electrons_per_atom": 5.4, "centre_eV": -2.64, "lower_mark_eV": -4.4, "upper_mark_eV": -0.6}}, "states_at_the_fermi_level_per_eV_per_atom": 0.38, "mean_states_per_eV_per_atom_in_ranges_from_the_fermi_level": {"−1.5 to 0 eV": 0.76, "−0.3 to 0 eV": 0.77, "0 to 0.3 eV": 0.37, "0 to 1.5 eV": 0.1}, "shares_at_the_fermi_level_percent": {"Br 4p": 67, "Ag 4d": 30, "Cr 3d": 1, "the rest": 1}, "states_at_the_fermi_level_per_eV_per_atom_of_its_element": {"Ag 4d": 0.52, "Cr 3d": 0.039, "Br 4p": 0.38}}, "structure": {"cell": {"a": 6.653, "b": 6.671, "c": 7.146, "alpha": 117.37, "beta": 90.73, "gamma": 117.46}, "sites": [["Ag", "2i", 0.3261, 0.6644, 0.9937], ["Cr", "1a", 0, 0, 0], ["Br", "2i", 0.1004, 0.8767, 0.2549], ["Br", "2i", 0.2157, 0.828, 0.7489], ["Br", "2i", 0.3753, 0.4567, 0.2309]], "relaxed_in": "r²SCAN+U+rVV10 (U = 1 eV on Cr)", "starting_structure": "a calculated one, made by putting other elements into a structure from the Materials Project or the Crystallography Open Database and relaxing it with the learned potential PET-OMat"}, "ground_state": {"method": "r²SCAN+U+rVV10", "program": "our DFT code", "energy_above_hull_meV_per_atom": 25, "magnetic_order": "ferromagnetic", "kind_of_order_is_decided_in_this_method": false}, "notes_on_the_results": {"notes": ["Within 1.5 eV of the Fermi level the density of states, per eV and atom and averaged over about 0.1 eV, is highest (1.14) at the lower end of that range. Unaveraged, it is under 0.002, as in a gap or a very light band, from about +0.28 to +1.38 eV.", "The remaining notes are on the crystal's structure and ground state.", "The crystal's relaxation began in space group R-3 with 9 atoms in the primitive cell, and didn't keep that symmetry.", "The magnetic order is undecided, since the lowest states are too close to rank with confidence.", "The electrons with a U may settle in several states, and this is the lowest that a search found in this cell.", "The crystal comes out as a metal with its U, which suits insulators: a U favours moments, and an order of charges or orbitals that would open a gap can be missed."]}, "run_times": {"this_property": ["Our DFT code, r²SCAN+U+rVV10 single point with density of states (18 atoms, 144 k-points, 726-point k-mesh for the density of states, spin-polarised): 5.1 min on 16 vCPUs (Intel Xeon)."]}}